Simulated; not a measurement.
{"formula": "Ba2Zn4Ga3Ge", "space_group": "P-4m2", "property": "relaxed structure and formation energy", "method": {"name": "r²SCAN", "program": "dft", "known_error": "On alloys and other crystals with few anions or none in our tests, it missed measured formation enthalpies by 0.05 eV per atom and volumes by 1.5% on average. Its competing phases and elements may have used any of our builds. Put on one zero, their energies agreed within 0.13 meV per atom in nine of ten, but about one magnetic run in fifty ended in another state."}, "notes": ["A learned potential took the relaxation's first steps, and DFT finished it. No distortion of lower symmetry was looked for, except any that an order of spins or orbitals brings, so the crystal may be unstable against one.", "The hull is built from a list of measured and predicted phases of these elements, in the same method. Most of those were relaxed by a learned potential and then loosely by DFT, which in a few left the potential's cell as it was.", "The states at the Fermi level are averaged over about 0.1 eV.", "A label such as Zn1 counts that element's sites, in the structure's order.", "The formation energy is relative to bcc Ba, hcp Zn, α-Ga and diamond Ge.", "Our list of phases has no other structure of this formula, so none was compared."], "structure": {"cell": {"a": 4.484, "c": 10.89}, "sites": [["Ba", "2g", 0, 0.5, 0.2505], ["Zn", "1a", 0, 0, 0], ["Zn", "1b", 0.5, 0.5, 0], ["Zn", "2g", 0, 0.5, 0.6305], ["Ga", "1c", 0.5, 0.5, 0.5], ["Ga", "2g", 0, 0.5, 0.8739], ["Ge", "1d", 0, 0, 0.5]], "relaxed_in": "r²SCAN", "before_relaxation": {"source": "a calculated one from the Alexandria database", "space_group": "P-4m2", "cell": {"a": 4.548, "c": 10.942}, "sites": [["Ba", "2g", 0, 0.5, 0.2506], ["Zn", "1a", 0, 0, 0], ["Zn", "1b", 0.5, 0.5, 0], ["Zn", "2g", 0, 0.5, 0.6287], ["Ga", "1c", 0.5, 0.5, 0.5], ["Ga", "2g", 0, 0.5, 0.8732], ["Ge", "1d", 0, 0, 0.5]]}}, "values": {"formation_energy_eV_per_atom": -0.374, "energy_above_hull_meV_per_atom": 67, "cohesive_energy_eV_per_atom": 2.61, "band_gap_eV": 0.0, "states_at_fermi_level_per_eV_per_atom": 0.45, "unenhanced_sommerfeld_coefficient_mJ_per_K2_per_mol_of_atoms": 1.05, "density_g_per_cm3": 6.2, "volume_Å3_per_atom": 21.89, "magnetic_order": "none", "dimensions_of_bonding": 3, "is_polar": false, "nearest_neighbours_Å": {"Zn–Ga": 2.63, "Zn–Ge": 2.65, "Ba–Zn": 3.43}, "neighbours": {"Ba": "8 Zn (4 at 3.43 and 4 at 3.53 Å), 6 Ga (4 at 3.45 and 2 at 3.52 Å) and 2 Ge at 3.52 Å", "Zn1 and Zn2": "4 Ga at 2.63 Å, 4 Zn at 3.17 Å and 4 Ba at 3.53 Å [distorted cuboctahedron]", "Zn3": "3 Ga at 2.65 Å, 2 Ge at 2.65 Å and 4 Ba at 3.43 Å", "Ga1": "4 Zn at 2.65 Å, 4 Ge at 3.17 Å and 4 Ba at 3.52 Å [distorted cuboctahedron]", "Ga2": "5 Zn (4 at 2.63 and 1 at 2.65 Å) and 4 Ba at 3.45 Å", "Ge": "4 Zn at 2.65 Å, 4 Ga at 3.17 Å and 4 Ba at 3.52 Å [distorted cuboctahedron]"}, "lowest_mixture_of_other_formulas": [{"formula": "BaGa4", "space_group": "I4/mmm", "share_of_atoms": 0.353, "formation_energy_eV_per_atom": -0.509, "structure_is_from": "the Materials Project"}, {"formula": "BaZn13", "space_group": "Fm-3c", "share_of_atoms": 0.329, "formation_energy_eV_per_atom": -0.216, "structure_is_from": "the Materials Project"}, {"formula": "BaZnGe", "space_group": "P6_3/mmc", "share_of_atoms": 0.282, "formation_energy_eV_per_atom": -0.596, "structure_is_from": "the Materials Project"}, {"formula": "Ba2Ga3Ge", "space_group": "Fmmm", "share_of_atoms": 0.035, "formation_energy_eV_per_atom": -0.638, "structure_is_from": "OQMD"}], "energy_above_that_mixture_meV_per_atom": 67}, "notes_on_the_results": {"notes": ["No lower state came from starting with parallel spins."]}, "run_times": {"relaxation_and_ground_state": ["The learned potential PET-MAD, first guess at the structure, which DFT may not use (10 atoms): 12 s on 4 vCPUs (AMD EPYC).", "r²SCAN single point, 5 runs (10 atoms): from 12 s (144 k-points, light settings) to 21 s (384 k-points) on 4 vCPUs (AMD EPYC), summing to 88 s.", "r²SCAN relaxation (10 atoms, 196 k-points, 4 steps): 10 s on 16 vCPUs (AMD EPYC).", "r²SCAN single point with band energies (10 atoms, 196 k-points, bands at 121 k-points): 15 s on 16 vCPUs (AMD EPYC).", "Together these used 13 vCPU-minutes."]}}